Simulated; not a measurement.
{"material": "amorphous SiO₂/largely crystalline HfO₂ with an oxide layer of 50% C and 50% Y", "family": "dipole layers between amorphous silica and largely crystalline hafnia", "design": {"dopant": "Y", "codopant": "C", "share": 50}, "added_cations_1e14_per_cm2": {"C": 3.63, "Y": 3.63}, "method": "Learned potentials made this structure. NEP89 quenched the two films, and PET-MAD relaxed them, and then, with every mass set to 25 u, melted the middle of the stack at 5000 K, held it at 3200 K for 4.5 ps, cooled it to 1400 K in 9 ps and then to 100 K, and relaxed it. r²SCAN at 500 eV (PAW, Γ point, dipole correction) then relaxed it for up to 12 steps, towards 0.12 eV/Å. Atoms tagged 0 stayed where the potentials put them, and those tagged 2 moved as one body. The undoped stacks' and crystalline oxides' values were calculated beforehand in the DFT code, with the same PAW files. A threshold shift is the vacuum step of a blank, which is the same stack with a layer of HfO₂, less this stack's. In trials with C alone, no chain of bonds joined the silica to the hafnia in 12 of 16 cells. The shift of such a cell is that of two separate faces with the oxide between them, and not of a bonded gate stack. About half of the carbon was free CO₂.", "check_against_measurements": "This method missed its check: for six elements, differences between mean shifts were 0.32 V off, where 0.25 was allowed and predicting no change gives 0.44. That supports a large change's direction, and not its size. The other quantities are unchecked. No measured shift was compared for C. Measured with Y alone, in other stacks: −0.14 V for 0.1 nm of its oxide, and −0.22 V for 0.7 nm (Zheng et al., IEEE Transactions on Electron Devices, 2022).", "limits": "There is no silicon channel, gate metal or fixed charge, and the layer was put at the interface by hand. The potentials have no explicit long-range electrostatics. PET-MAD's energies favour large dipoles more than r²SCAN's do, so it probably exaggerates differences between layers. The slab's free faces can set its gap. The melt's height is fixed by an assumed volume for each oxide, which the added thickness mostly repeats.", "note": "This is one small glass. Its step scatters from glass to glass by 0.6 to 1.2 V, depending on the layer, so only the mean of many is a prediction. A state's shares are as the DFT code divides it among the atoms, and another division would give other shares.", "zero_of_the_shifts": "The blank only adds HfO₂ to HfO₂, which should shift nothing, yet its vacuum step lies 0.26 ± 0.05 V from that of the stack with no layer, for an unknown cause. So the zero of these shifts is unsure by about that much, and those from the blank were mostly more negative than the measured ones.", "threshold_shift_of_all_cells_V": {"mean": -0.481, "standard_error": 0.088, "cells": 124, "mean_from_the_stack_with_no_layer": -0.215}, "r2SCAN": {"vacuum_step_hafnia_less_silica_eV": -1.545, "slab_gap_eV": 4.029, "highest_filled_state_shares": {"Si": 0.04, "O": 0.95, "Hf": 0.0, "Y": 0.01, "C": 0.0}, "lowest_empty_state_shares": {"Si": 0.0, "O": 0.39, "Hf": 0.6, "Y": 0.0, "C": 0.0}, "threshold_shift_V": 0.036, "largest_force_left_eV_per_angstrom": 0.766, "dopants": {"C": {"effective_coordination_number": 2.23, "oxygen_bond_angstrom": 1.194, "share_of_its_oxygens_on_Si": 0.0, "share_of_its_oxygens_on_Hf": 0.22}, "Y": {"effective_coordination_number": 4.86, "oxygen_bond_angstrom": 2.256, "share_of_its_oxygens_on_Si": 0.45, "share_of_its_oxygens_on_Hf": 0.4}}, "Si_O_Si_bridges": 44, "oxygens_on_one_Si": 8, "O_O_bonds": 0}, "structure_from_the_learned_potentials": {"cell_angstrom": [10.5, 10.5, 30.0], "elements": "Si O O O O O O Si O Si O O Si O Si Si O O O O O O O Si O Si Si Si O Si O O Si O Si O O O Si Si O O O O O O Si Si O O O O O O Si Si O O O O O Si Si O O O O Si O Si O Si O Hf Hf O Hf Hf Hf O O Hf Hf O O Hf Hf O Hf O O O O O O O Hf O Hf Hf O O O Hf O O O O O O Hf O O Hf O O O Hf O O O Hf O O O Hf O Hf O O O O O O O Hf Hf O Hf Hf O O O O O Y Y C O O C O O O O O O Y O O C O C O Y O", "tags": "0001010101010001011001101010100111000001011010011110001100101100101111101222212122212212112121222111122122112211111112222221122111212121122121111111111111111111111111", "positions_angstrom": [[4.192, 7.309, 6.367], [10.113, 2.678, 7.043], [5.676, 0.878, 5.245], [4.43, 5.818, 12.856], [7.445, 2.252, 6.75], [4.162, 8.232, 11.902], [2.158, 2.069, 6.521], [3.798, 9.845, 12.218], [2.629, 6.923, 6.139], [7.874, 0.654, 14.874], [1.363, 6.406, 8.467], [2.37, 6.514, 11.003], [7.486, 5.762, 8.701], [6.693, 7.176, 8.588], [5.198, 10.013, 6.064], [7.278, 9.289, 10.183], [8.448, 8.192, 6.5], [7.787, 4.492, 9.785], [6.469, 7.105, 14.11], [10.499, 6.681, 6.1], [5.989, 3.708, 5.377], [6.057, 2.287, 9.869], [10.183, 9.535, 11.469], [3.377, 1.341, 7.317], [2.188, 9.931, 12.202], [1.363, 6.176, 6.839], [9.561, 8.014, 11.681], [5.959, 2.256, 6.127], [4.348, 0.381, 11.082], [1.162, 3.162, 7.203], [6.44, 9.789, 7.085], [6.705, 4.449, 13.373], [1.136, 10.026, 10.952], [7.984, 8.044, 11.122], [8.837, 1.728, 7.347], [5.156, 6.067, 6.007], [8.263, 9.516, 8.903], [6.666, 4.734, 7.747], [5.213, 7.354, 9.205], [6.954, 2.918, 12.839], [4.788, 8.552, 5.46], [5.475, 2.391, 12.407], [4.798, 6.248, 10.274], [4.737, 2.256, 7.227], [7.103, 10.396, 11.294], [1.644, 3.34, 8.758], [6.424, 5.077, 6.153], [7.644, 2.792, 9.958], [1.118, 1.134, 10.55], [3.442, 2.73, 10.669], [7.978, 2.747, 11.569], [8.926, 6.031, 8.018], [8.643, 1.626, 8.955], [3.774, 10.405, 6.733], [4.873, 1.925, 10.972], [5.718, 5.636, 13.948], [4.245, 7.67, 7.964], [7.83, 5.786, 5.652], [5.716, 8.756, 9.935], [1.404, 4.589, 6.516], [1.599, 8.838, 9.863], [1.311, 7.197, 9.925], [8.938, 6.659, 6.507], [8.978, 0.225, 6.735], [8.051, 9.782, 14.053], [2.813, 1.052, 8.814], [7.697, 8.152, 16.886], [2.188, 2.147, 9.794], [9.6, 7.585, 13.216], [3.878, 6.655, 11.582], [4.654, 10.021, 13.553], [8.029, 9.513, 7.293], [2.32, 9.58, 18.817], [9.484, 1.511, 24.329], [4.237, 9.344, 23.228], [0.738, 7.905, 24.752], [5.985, 1.509, 24.329], [8.354, 0.504, 17.64], [9.484, 6.76, 24.328], [4.167, 6.817, 20.629], [2.486, 8.227, 22.935], [7.734, 9.347, 23.231], [2.486, 6.757, 24.325], [9.855, 4.15, 15.039], [0.732, 5.464, 24.694], [0.736, 4.093, 23.226], [2.554, 5.734, 20.662], [7.73, 5.467, 24.701], [2.361, 0.249, 20.637], [0.711, 9.552, 20.987], [7.736, 2.659, 24.755], [1.739, 6.13, 14.772], [5.986, 2.979, 22.939], [9.659, 1.66, 18.896], [7.737, 7.908, 24.755], [4.235, 7.905, 24.754], [7.734, 4.097, 23.229], [4.262, 2.75, 17.281], [5.888, 5.786, 20.543], [6.097, 0.217, 20.628], [7.789, 9.494, 21.055], [2.486, 2.977, 22.934], [4.233, 2.656, 24.753], [0.48, 8.136, 18.689], [7.731, 0.218, 24.703], [9.474, 0.258, 22.744], [0.737, 2.432, 14.319], [6.08, 6.945, 18.697], [0.738, 2.655, 24.753], [2.481, 0.253, 22.743], [0.75, 3.026, 19.622], [7.771, 4.367, 21.127], [7.667, 6.842, 20.726], [4.105, 3.268, 19.098], [1.302, 9.909, 14.816], [9.34, 6.962, 18.884], [2.507, 1.866, 19.443], [0.736, 9.343, 23.227], [9.484, 8.232, 22.94], [5.981, 0.256, 22.743], [0.732, 0.214, 24.696], [4.235, 4.094, 23.226], [2.482, 5.503, 22.742], [7.738, 1.556, 20.682], [6.006, 4.249, 19.186], [5.986, 6.757, 24.328], [5.98, 5.506, 22.742], [7.758, 3.155, 19.438], [5.142, 1.574, 19.574], [9.436, 9.603, 18.9], [4.236, 0.214, 24.699], [0.626, 1.582, 21.017], [5.986, 8.23, 22.94], [4.21, 9.907, 21.052], [9.473, 5.507, 22.742], [9.51, 0.347, 20.638], [9.455, 5.738, 20.578], [9.485, 2.981, 22.94], [2.486, 1.508, 24.326], [7.668, 8.107, 19.048], [4.235, 5.463, 24.698], [0.694, 4.336, 21.145], [9.503, 4.217, 19.193], [2.318, 4.412, 19.101], [4.214, 9.068, 17.689], [5.671, 7.227, 16.535], [9.271, 8.259, 15.247], [0.045, 3.293, 14.672], [2.662, 7.516, 18.18], [6.742, 0.357, 16.011], [2.568, 6.866, 15.068], [0.853, 6.79, 20.308], [7.598, 2.002, 14.039], [5.206, 5.428, 15.461], [3.39, 7.646, 15.355], [9.218, 0.615, 15.851], [10.359, 7.038, 10.63], [6.453, 8.967, 12.87], [4.182, 4.277, 21.087], [3.024, 0.519, 15.889], [3.128, 8.691, 18.22], [7.246, 2.109, 17.812], [2.166, 10.464, 15.337], [0.285, 8.113, 16.788], [5.14, 0.879, 17.336], [6.738, 10.032, 18.73]]}, "structure_after_r2SCAN": {"cell_angstrom": [10.5, 10.5, 30.0], "elements": "Si O O O O O O Si O Si O O Si O Si Si O O O O O O O Si O Si Si Si O Si O O Si O Si O O O Si Si O O O O O O Si Si O O O O O O Si Si O O O O O Si Si O O O O Si O Si O Si O Hf Hf O Hf Hf Hf O O Hf Hf O O Hf Hf O Hf O O O O O O O Hf O Hf Hf O O O Hf O O O O O O Hf O O Hf O O O Hf O O O Hf O O O Hf O Hf O O O O O O O Hf Hf O Hf Hf O O O O O Y Y C O O C O O O O O O Y O O C O C O Y O", "tags": "0001010101010001011001101010100111000001011010011110001100101100101111101222212122212212112121222111122122112211111112222221122111212121122121111111111111111111111111", "positions_angstrom": [[4.192, 7.309, 6.367], [10.113, 2.678, 7.043], [5.676, 0.878, 5.245], [4.395, 5.888, 12.821], [7.445, 2.252, 6.75], [4.07, 8.295, 11.87], [2.158, 2.069, 6.521], [3.694, 9.892, 12.245], [2.629, 6.923, 6.139], [7.711, 0.679, 14.721], [1.363, 6.406, 8.467], [2.306, 6.546, 11.008], [7.486, 5.762, 8.701], [6.693, 7.176, 8.588], [5.198, 10.013, 6.064], [7.253, 9.308, 10.156], [8.448, 8.192, 6.5], [7.77, 4.492, 9.78], [6.47, 7.183, 14.014], [10.499, 6.681, 6.1], [5.989, 3.708, 5.377], [6.029, 2.286, 9.838], [10.121, 9.504, 11.451], [3.377, 1.341, 7.317], [2.09, 9.985, 12.214], [1.363, 6.176, 6.839], [9.495, 7.981, 11.618], [5.959, 2.256, 6.127], [4.315, 0.4, 11.117], [1.162, 3.162, 7.203], [6.44, 9.789, 7.085], [6.688, 4.534, 13.312], [1.059, 10.03, 10.937], [7.923, 8.054, 11.079], [8.837, 1.728, 7.347], [5.156, 6.067, 6.007], [8.263, 9.516, 8.903], [6.666, 4.734, 7.747], [5.213, 7.354, 9.205], [6.892, 2.994, 12.773], [4.788, 8.552, 5.46], [5.412, 2.485, 12.356], [4.752, 6.276, 10.275], [4.737, 2.256, 7.227], [7.073, 10.443, 11.236], [1.644, 3.34, 8.758], [6.424, 5.077, 6.153], [7.624, 2.788, 9.931], [1.062, 1.129, 10.508], [3.398, 2.729, 10.657], [7.942, 2.769, 11.542], [8.926, 6.031, 8.018], [8.643, 1.626, 8.955], [3.774, 10.405, 6.733], [4.835, 1.943, 10.94], [5.69, 5.719, 13.879], [4.245, 7.67, 7.964], [7.83, 5.786, 5.652], [5.692, 8.764, 9.928], [1.404, 4.589, 6.516], [1.558, 8.851, 9.863], [1.268, 7.212, 9.903], [8.938, 6.659, 6.507], [8.978, 0.225, 6.735], [7.996, 9.809, 13.914], [2.813, 1.052, 8.814], [7.345, 8.36, 16.787], [2.154, 2.138, 9.781], [9.514, 7.441, 13.107], [3.817, 6.714, 11.56], [4.532, 10.038, 13.592], [8.029, 9.513, 7.293], [1.84, 9.614, 18.511], [8.967, 1.421, 24.056], [3.719, 9.254, 22.955], [0.22, 7.816, 24.479], [5.468, 1.419, 24.056], [7.85, 0.326, 17.412], [8.967, 6.67, 24.055], [3.704, 6.7, 20.344], [1.969, 8.138, 22.662], [7.216, 9.257, 22.958], [1.968, 6.667, 24.052], [8.697, 5.568, 15.456], [0.214, 5.375, 24.422], [0.218, 4.004, 22.953], [2.085, 5.627, 20.395], [7.213, 5.377, 24.428], [1.853, 0.206, 20.368], [0.221, 9.483, 20.697], [7.219, 2.57, 24.482], [1.569, 5.743, 14.915], [5.468, 2.89, 22.667], [9.076, 1.639, 18.7], [7.219, 7.819, 24.483], [3.717, 7.816, 24.481], [7.216, 4.007, 22.956], [3.74, 2.654, 16.954], [5.42, 5.669, 20.271], [5.537, 0.164, 20.341], [7.263, 9.415, 20.791], [1.968, 2.887, 22.661], [3.716, 2.566, 24.481], [0.043, 8.115, 18.559], [7.213, 0.128, 24.431], [8.956, 0.168, 22.471], [-0.602, 3.793, 14.536], [5.682, 6.908, 18.481], [0.22, 2.566, 24.48], [1.963, 0.163, 22.47], [0.239, 2.96, 19.342], [7.273, 4.258, 20.842], [7.182, 6.742, 20.557], [3.588, 3.185, 18.775], [0.388, 9.731, 14.453], [8.876, 6.954, 18.724], [1.974, 1.827, 19.181], [0.218, 9.254, 22.954], [8.966, 8.142, 22.667], [5.463, 0.167, 22.471], [0.214, 0.125, 24.424], [3.718, 4.005, 22.954], [1.964, 5.413, 22.469], [7.186, 1.482, 20.443], [5.513, 4.142, 18.904], [5.468, 6.668, 24.055], [5.462, 5.416, 22.469], [7.289, 3.053, 19.15], [4.546, 1.467, 19.27], [8.966, 9.573, 18.722], [3.718, 0.125, 24.426], [0.115, 1.518, 20.758], [5.469, 8.141, 22.667], [3.679, 9.82, 20.796], [8.955, 5.417, 22.47], [8.99, 0.333, 20.403], [8.972, 5.65, 20.319], [8.967, 2.892, 22.667], [1.968, 1.418, 24.054], [7.23, 8.091, 18.966], [3.717, 5.374, 24.425], [0.182, 4.248, 20.871], [9.002, 4.186, 18.887], [1.813, 4.349, 18.81], [3.732, 9.096, 17.385], [5.354, 7.402, 16.402], [8.904, 8.043, 15.08], [-1.204, 4.674, 14.982], [2.224, 7.526, 17.978], [6.443, 0.282, 15.702], [2.309, 6.618, 15.042], [0.392, 6.708, 20.098], [7.473, 2.086, 13.985], [5.141, 5.539, 15.374], [3.052, 7.521, 15.145], [8.926, 0.772, 15.816], [10.293, 7.038, 10.542], [6.338, 9.052, 12.782], [3.672, 4.16, 20.803], [2.094, 0.4, 15.507], [2.657, 8.713, 17.945], [6.687, 1.938, 17.599], [1.239, 10.311, 14.987], [-0.13, 8.053, 16.665], [4.727, 0.846, 16.968], [6.166, 9.938, 18.517]]}, "run_times": ["melt and quench of 2 cells with the learned potential PET-MAD, 64 runs (166 atoms): 2,106 to 6,745 s each on 4 vCPUs (AMD EPYC, Intel Xeon).", "r²SCAN relaxation, 125 runs (166 atoms): 161 to 999 s each on 16 vCPUs (AMD EPYC, Intel Xeon).", "HSE06 single point, 4 runs (166 atoms): 435 to 1,223 s each on 16 vCPUs (AMD EPYC, Intel Xeon)."]}